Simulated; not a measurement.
{"formula": "VF3", "space_group": "C2/c", "property": "refractive index and optical absorption", "method": {"name": "r²SCAN+U by independent particles, moved to HSE06's gap, without excitons, local fields, phonons or spin–orbit coupling", "program": "dft", "known_error": "We have no test on magnets, and in our tests on 54 other crystals with direct gaps over 1.2 eV, it missed the refractive index measured below the gap by 3% on average."}, "notes": ["Those differ slightly, which adds to the error of any difference between the runs, and can by itself fail a check.", "The onsets share the error of HSE06's gap. In our tests on 44 magnetic insulators of 3d metals, HSE06 missed the measured gap, mostly an edge of absorption, by 0.7 eV on average, and was usually too wide.", "The remaining notes are on the crystal's structure and ground state.", "The crystal's structure is within 0.1 Å of space group R-3c.", "In our tests on five chlorides and bromides, the gap in r²SCAN with a U was up to 1.5 eV too narrow. We have tested no fluoride, whose gap may be several eV too narrow.", "r²SCAN+U can choose the wrong magnetic order, or give one to a crystal that really has none.", "With a U, an order of the d orbitals can distort a crystal far more than it really does."], "caution": "Some of these results are doubtful; see the notes after them.", "structure": {"cell": {"a": 8.758, "b": 5.115, "c": 5.327, "beta": 122.69}, "sites": [["V", "4c", 0.25, 0.25, 0], ["F", "4e", 0, 0.6361, 0.25], ["F", "8f", 0.1937, 0.0658, 0.2527]], "relaxed_in": "r²SCAN+U (U = 1 eV on V)", "starting_structure": "a calculated one from the Open Quantum Materials Database"}, "values": {"refractive_index_at_long_wavelengths": 1.63, "electronic_permittivity": 2.66, "refractive_index_at_589_nm": 1.69, "refractive_index_at_589_nm_by_polarisation": {"nearly perpendicular to the bc plane": 1.67, "along b": 1.68, "at 7° from c": 1.72}, "birefringence_at_long_wavelengths": 0.038, "birefringence_at_589_nm": 0.052, "abbe_number": 10, "onset_of_direct_absorption_at_1_per_μm_eV": 3.02, "onset_above_band_gap_eV": 0.13, "onset_of_direct_absorption_at_10_per_μm_eV": 3.14, "direct_absorption_at_589_nm_per_μm": 0, "efficiency_of_an_ideal_solar_cell_0.5_μm_thick_by_direct_absorption_percent": 4.4}, "measured": ["Measured on VF3 (R-3c): refractive index 1.536 (at 589 nm, in the basal plane).", "Measured on VF3 (R-3c): refractive index 1.544 (at 589 nm, along c)."], "ground_state": {"method": "r²SCAN+U", "program": "dft", "energy_above_hull_meV_per_atom": 0, "magnetic_order": "ferromagnetic", "kind_of_order_is_decided_in_this_method": false}, "notes_on_the_results": {"notes": ["Every transition is moved up by 1.62 eV, which makes the least direct gap 2.90 eV, as in HSE06. That is also its band gap.", "The transition across r²SCAN+U's least direct gap, at Γ, is forbidden or nearly so: its Kane energy 2|p|²/m is under 0.01 eV. No transition at that point up to 3.0 eV higher has a mean Kane energy of 1 eV.", "Some polarisation reaches 1 per μm at 3.00 eV, and at 3.16 eV all of them do, a spread of 0.16 eV. The first polarisation lies along b and the last nearly perpendicular to the bc plane, 90° apart.", "Up to 10 eV, the mean ε₂, smoothed by 0.1 eV, has peaks of 1.8 at 3.5 eV, 0.45 at 5.3 eV, 1.5 at 7.2 eV and 1.8 at 8.6 eV.", "The mean indices, the absorption, its onsets and the efficiency are from n and k averaged over the three principal polarisations, whose permittivities are the eigenvalues of the complex tensor. The electronic permittivity is the mean of those eigenvalues in the static limit, and so needn't be the mean index squared.", "Sunlight (AM1.5G) offers 2.5 mA/cm² above the band gap of 2.90 eV, of which a film 500 nm thick on a mirror, with no reflection at its front, absorbs 1.9. With only the radiative loss of a perfect absorber with that gap, a film's efficiency would be 4.4%. That is as uncertain as the absorption near the edge.", "The shift exceeds the gap that it corrects, so the strength of the absorption near the edge is uncertain. Where that absorption is strong, the index is uncertain too, even at long wavelengths. In a magnet one shift for all transitions is crude, and those within an ion's own shell, which colour many such crystals, are missing.", "The remaining notes are on the crystal's structure and ground state.", "The crystal's relaxation began in space group R-3m with 4 atoms in the primitive cell, and didn't keep that symmetry.", "The magnetic order is undecided, since an order that lay near or below parallel spins in rougher runs has no final run on this structure.", "The gap depends on the magnetic order: on the k-points of the final runs in r²SCAN+U, an order with opposed spins at +11.9 meV per V has a gap about 0.4 eV wider than the given order's."]}, "run_times": {"this_property": ["HSE06 single point with band energies (8 atoms, 4×4×4 k-mesh, bands at 2 k-points, spin-polarised): 31 s on 16 vCPUs (Intel Xeon).", "PBEsol+U single point (8 atoms, 3×3×3 k-mesh, spin-polarised): 6 s on 4 vCPUs (Intel Xeon).", "PBEsol+U single point (8 atoms, 3×3×3 k-mesh, spin-polarised): 3 s on 16 vCPUs (Intel Xeon).", "PBEsol+U search for the lowest filling of the orbitals (8 atoms, 3×3×3 k-mesh, spin-polarised, light settings): 21 s on 4 vCPUs (Intel Xeon).", "HSE06 single point with band energies (8 atoms, 4×4×4 k-mesh, bands at 2 k-points, spin-polarised): 2.7 min on 16 vCPUs (Intel Xeon).", "r²SCAN+U single point with independent-particle optics, 2 runs (8 atoms, 384 k-points, spin-polarised): 80 s (1 k-point for the optics, 21 empty bands) and 8.1 min (34 empty bands, k·p interpolation between the k-points) on 16 vCPUs (Intel Xeon).", "Together these used 3.4 vCPU-hours."]}}